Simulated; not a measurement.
{"formula": "ScCoNiP2", "space_group": "I-4m2", "property": "plasma frequency and Fermi velocity", "method": {"name": "r²SCAN", "program": "The DFT code and BoltzTraP2 26.3.1", "known_error": "In our tests on 28 metals, its plasma frequencies missed the measured ones by 13% in the median and were mostly too high, most of all in the magnets Fe and FeSn, at 1.7 and 2.6 times the measured."}, "notes": ["BoltzTraP2 interpolated the bands from 1001 irreducible k-points. The sums over the Fermi surface are at 300 K, without spin–orbit coupling. The plasma frequency is Drude's, unscreened. All electrons are taken to have one mean free path λ, which isn't calculated. Correlations that make electrons heavier are left out.", "These are the figures of the magnetic order that is given, and can change much with that order.", "The remaining notes are on the crystal's structure and ground state.", "r²SCAN puts the magnetic metals Cr, Fe and Co too low in energy beside many of their compounds, so one that has been made can seem unstable, most of all where that element is among its competing phases.", "r²SCAN can give a metal moments that are too large, or that the real one lacks, and can choose the wrong order."], "values": {"plasma_frequency_eV": 2.08, "rms_fermi_velocity_1e5_m_per_s": 2.11, "resistivity_times_mean_free_path_1e-16_ohm_m2": 33.1, "lowest_plasma_frequency_eV": 1.77, "highest_plasma_frequency_eV": 2.59, "resistivity_times_mean_free_path_along_best_axis_1e-16_ohm_m2": 25.7, "resistivity_times_mean_free_path_along_worst_axis_1e-16_ohm_m2": 38.7}, "structure": {"cell": {"a": 3.697, "c": 9.349}, "sites": [["Sc", "2a", 0, 0, 0], ["Co", "2c", 0, 0.5, 0.25], ["Ni", "2d", 0, 0.5, 0.75], ["P", "4e", 0, 0, 0.3819]], "relaxed_in": "r²SCAN", "starting_structure": "a calculated one from the Alexandria database"}, "ground_state": {"method": "r²SCAN", "program": "dft", "energy_above_hull_meV_per_atom": 35, "magnetic_order": "antiferromagnetic"}, "notes_on_the_results": {"notes": ["The plasma frequency is 1.77 eV in the ab plane and 2.59 along c, with a root mean square of 2.08. On their own k-mesh, these sums have 0.47 states per eV and atom at the Fermi level.", "The resistivity times λ is 38.7 × 10⁻¹⁶ Ω m² in the ab plane and 25.7 along c, with a harmonic mean of 33.1."]}, "run_times": {"this_property": ["r²SCAN single point with band energies, 8 runs (10 atoms, 784 k-points, spin-polarised): from 23 s (bands at 72 k-points) to 42 s (bands at 320 k-points) on 16 vCPUs (AMD EPYC), summing to 4.5 min.", "BoltzTraP2, band interpolation and Boltzmann transport, 4 runs (10 atoms, 8 bands): from 4 s (72 irreducible k-points) to 8 s (1,001 irreducible k-points) on 4 vCPUs (AMD EPYC), summing to 22 s.", "Together these used 73 vCPU-minutes."]}}